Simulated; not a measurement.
{"reaction": "CrF → Cr + F", "what": "Loss of F from chromium monofluoride as a radical, in the gas", "about": "Each species is calculated as one uncharged molecule in vacuum, in its lowest form found, whatever its form in a real solid, liquid or vapour. Molecules are chosen to fill series, and some have never been made.", "series": ["Loss of F from MF as a radical, in the gas", "Loss of X from CrX as a radical, in the gas", "Loss of F from CrFₙ as a radical, in the gas"], "method": {"program": "The DFT code, in Gaussian basis sets, with all electrons and scalar relativity (X2C).", "structures": "Shapes, conformers and spins were searched with the learned potential OrbMol-v2. The lowest few of each spin were then relaxed in PBE0-D3(BJ), which also gave the harmonic vibrations. That used x2c-TZVPPall on C and H, and the energies' basis on other atoms.", "energies": "Single points on those structures, each with a search for lower electronic states, in x2c-TZVPPall (quadruple zeta from K on) with added diffuse functions, and with no counterpoise correction. Open shells are unrestricted, and so is a singlet where that lowers it. Each species has the spin that is lowest in ωB97M-V, which is the main method. ωB97M(2) is a double hybrid. Its second-order term can fail badly for a partly filled d shell, above all in the first row.", "CCSD(T)": "On restricted Hartree–Fock orbitals, in x2c-TZVPPall, plus MP2's change on going to x2c-QZVPPall with added diffuse functions. Hf to Hg instead have cc-pwCVTZ-PP and cc-pwCVQZ-PP, with core potentials. The valence is correlated, with any shells just under it, and the rest is frozen. It isn't extrapolated to a complete basis.", "thermal_terms": "An ideal gas at 1 bar, of rigid rotors with PBE0-D3(BJ)'s unscaled harmonic vibrations. The entropy of modes under about 100 cm⁻¹ is damped by Grimme's formula. Only one conformer counts, so entropies and free energies of floppy molecules are rough. All the methods share these terms, and the spin–orbit shift.", "charges_and_bond_orders": "Intrinsic charges and spin populations come from the DFT code's own form of intrinsic atomic orbitals, and bond orders are Wiberg–Mayer indices in similar orbitals.", "spin_orbit_coupling": "Only degenerate radicals' first-order lowering is counted, from their PBE0 orbitals, or for a free atom from the DFT code's built-in PBE atom."}, "check_against_measurements": "On 30 measured transition metals' bond enthalpies (nearly all to F, Cl or methyl, and none of them to Zr or Hf), ωB97M-V is off by a mean of 18 kJ/mol (4.8%), and passes the marks that were set beforehand. Its changes between like molecules are 23% off, and 47 of the 49 clear ones have the right sign. The other methods' mean errors are PBE0-D3(BJ) 3.7%, r²SCAN-D4 6.2%, ωB97M(2) 5.3%, CCSD(T) 3.8% on 25. CCSD(T)'s leaves out 1 case with a free Cu atom or opposed spins, withheld by a rule made after this check showed that such values can be far off.", "check_of_the_search": "Of 139 random reactions that were searched again, with 2.5 times the effort and other random starts, 0 of 263 species and 2 of 32 saddles came out over 4 kJ/mol lower. The largest fall in a barrier was 41 kJ/mol (13%). The reaction enthalpies moved by a mean of 0.1 kJ/mol (0.04%). That leaves out 1 whose repeat hadn't ended.", "doubts": ["Some of these results are doubtful; see the notes after them."], "products_less_reactants": {"enthalpy_at_298_K_kJ_per_mol": {"ωB97M-V": 482.7, "PBE0-D3(BJ)": 462.7, "r²SCAN-D4": 483.4, "ωB97M(2)": 487.2, "CCSD(T)": 485.6}, "agreement": "The 5 values agree on its sign. They span 25 kJ/mol, or 5% of ωB97M-V's.", "its_parts_kJ_per_mol": {"ωB97M-V electronic energy": 484.6, "spin–orbit shift": -1.7, "PBE0-D3(BJ) zero-point energy": -3.9, "heating to 298 K": 3.7}, "PBE0-D3(BJ)_entropy_at_298_K_J_per_mol_K": 94, "ωB97M-V_Gibbs_energy_at_1_bar_kJ_per_mol": {"298 K": 455, "500 K": 435, "700 K": 415}, "D3(BJ)_dispersion's_part_of_PBE0's_value_kJ_per_mol": 1.1}, "the_broken_bond_in_PBE0-D3(BJ)": {"ligand": "F", "distances_Å": {"Cr–F": 1.78}, "bond_order": 0.65, "relaxed_force_constant_N_per_m": 357, "ligand's_intrinsic_charge_e": -0.66, "ligand's_Bader_charge_e": -0.74, "electronic_energy_to_part_the_unrelaxed_fragments_kJ_per_mol": 465, "their_relaxation_afterwards_kJ_per_mol": {"the rest": 0, "the ligand": 0}}, "ceilings_on_the_rate": {"method": "A rough ceiling, as no path was searched: the equilibrium constant, times the rate at which the two products would rejoin if every collision of hard spheres 5 Å across did so, and at most kT/h. A barrier to rejoining, a change of spin or the need to line up makes the real rate lower, perhaps by powers of ten. It's the forward rate alone, in the high-pressure limit, so a small molecule at a reactor's pressure can be far slower, and a surface far faster. The rates aren't checked against measurements, and an error of 10 kJ/mol changes one 8-fold at 300 °C. The methods share their entropies, whose error can be tenfold too, and isn't in the spread.", "200 °C": {"log10_of_the_rate_per_s": {"ωB97M-V": -38.3, "PBE0-D3(BJ)": -36.1, "r²SCAN-D4": -38.4, "ωB97M(2)": -38.8, "CCSD(T)": -38.6}, "spread_across_methods_in_powers_of_ten": 2.7, "in_ωB97M-V": {"set_by": "the products' parting", "ΔH_kJ_per_mol": 484, "log10_of_the_prefactor_of_exp(−ΔH/RT)_per_s": 15.1}}, "300 °C": {"log10_of_the_rate_per_s": {"ωB97M-V": -29.0, "PBE0-D3(BJ)": -27.2, "r²SCAN-D4": -29.1, "ωB97M(2)": -29.4, "CCSD(T)": -29.3}, "spread_across_methods_in_powers_of_ten": 2.2, "in_ωB97M-V": {"set_by": "the products' parting", "ΔH_kJ_per_mol": 485, "log10_of_the_prefactor_of_exp(−ΔH/RT)_per_s": 15.2}}, "400 °C": {"log10_of_the_rate_per_s": {"ωB97M-V": -22.5, "PBE0-D3(BJ)": -20.9, "r²SCAN-D4": -22.6, "ωB97M(2)": -22.8, "CCSD(T)": -22.7}, "spread_across_methods_in_powers_of_ten": 1.9, "in_ωB97M-V": {"set_by": "the products' parting", "ΔH_kJ_per_mol": 486, "log10_of_the_prefactor_of_exp(−ΔH/RT)_per_s": 15.2}}}, "species": [{"species": "CrF", "name": "chromium monofluoride", "formula": "CrF", "spin": "sextet", "⟨S²⟩_in_ωB97M-V": 8.758, "spins_tried": ["doublet", "quartet", "sextet"], "starts_relaxed": {"by the learned potential": 22, "by DFT, until clearly higher": 3}, "in_PBE0-D3(BJ)": {"bonds_to_the_centre": [{"ligand": "F", "count": 1, "distances_Å": {"Cr–F": 1.78}, "bond_order": 0.65, "relaxed_force_constant_N_per_m": 357, "ligand's_intrinsic_charge_e": -0.66}], "centre's_charge_e": {"intrinsic": 0.66, "Bader": 0.74}, "centre's_intrinsic_spin_population": 4.98, "dipole_moment_D": 4.02, "highest_filled_level_eV": -5.83, "orbital_gap_eV": 3.58, "zero_point_energy_kJ_per_mol": 3.9, "entropy_at_298_K_J_per_mol_K": 239, "strongest_harmonic_infrared_bands_[cm⁻¹,km/mol]": [[660, 163]], "atoms_Å": "Cr 0.000 0.000 0.000; F -1.774 0.077 -0.133"}}, {"species": "Cr", "name": "chromium atom", "formula": "Cr", "spin": "septet", "⟨S²⟩_in_ωB97M-V": 12.0, "spins_tried": ["singlet", "triplet", "quintet", "septet"], "in_PBE0-D3(BJ)": {"centre's_intrinsic_spin_population": 6.0, "dipole_moment_D": 0.0, "highest_filled_level_eV": -4.94, "orbital_gap_eV": 4.27, "zero_point_energy_kJ_per_mol": 0.0, "entropy_at_298_K_J_per_mol_K": 174, "atoms_Å": "Cr 0.000 0.000 0.000"}}, {"species": "F", "name": "fluorine atom", "formula": "F", "smiles": "[F]", "spin": "doublet", "⟨S²⟩_in_ωB97M-V": 0.752}], "notes_on_the_results": {"doubts": ["CCSD(T) is unsure for CrF, whose T1 diagnostic is 0.062."]}, "run_times": ["search over shapes, conformers and spins, with the learned potential OrbMol-v2 (2 atoms): 12 s on 4 vCPUs (AMD EPYC).", "PBE0-D3(BJ) relaxations and vibrations, in the DFT code, 3 runs (1 to 2 atoms): 4 to 111 s each on 4 vCPUs (AMD EPYC).", "single points in four functionals, with PBE0's charges and bond orders, in the DFT code, 3 runs (1 to 2 atoms): 3 to 48 s each on 4 vCPUs (AMD EPYC).", "CCSD(T) in a triple-zeta basis, and MP2 in a quadruple-zeta one, in the DFT code, 3 runs (1 to 2 atoms): 4 to 22 s each on 4 vCPUs (AMD EPYC).", "PBE0-D3(BJ) single points of the two unrelaxed fragments, in the DFT code (1 atoms): 9 s on 4 vCPUs (AMD EPYC)."]}